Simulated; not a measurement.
{"formula": "SrIn2As2", "space_group": "P2/m", "property": "refractive index and optical absorption", "method": {"name": "r²SCAN+rVV10 by independent particles, moved to HSE06's gap, without excitons, local fields, phonons or spin–orbit coupling", "program": "dft", "known_error": "In our tests on 54 crystals with direct gaps over 1.2 eV, it missed the refractive index measured below the gap by 3% on average, while Abbe numbers were about a quarter too high, and absorption near the edge was often only half the measured."}, "notes": ["Coordinates of k are in the reciprocal axes of the conventional cell."], "caution": "Some of these results are doubtful; see the notes after them.", "values": {"refractive_index_at_long_wavelengths": 3.37, "electronic_permittivity": 11.4, "refractive_index_at_589_nm": 4.16, "refractive_index_at_589_nm_by_polarisation": {"nearly perpendicular to the bc plane": 4.06, "along b": 4.1, "at 8° from c": 4.33}, "birefringence_at_long_wavelengths": 0.133, "birefringence_at_589_nm": 0.27, "abbe_number": null, "onset_of_direct_absorption_at_1_per_μm_eV": 1.16, "onset_above_band_gap_eV": 0.27, "onset_of_direct_absorption_at_10_per_μm_eV": 2.07, "direct_absorption_at_589_nm_per_μm": 11, "efficiency_of_an_ideal_solar_cell_0.5_μm_thick_by_direct_absorption_percent": 24.0}, "structure": {"cell": {"a": 10.087, "b": 4.235, "c": 13.097, "beta": 95.66}, "sites": [["Sr", "1a", 0, 0, 0], ["Sr", "1g", 0.5, 0, 0.5], ["Sr", "2n", 0.1917, 0.5, 0.2815], ["In", "2m", 0.1173, 0, 0.5669], ["In", "2m", 0.3911, 0, 0.0591], ["In", "2n", 0.1951, 0.5, 0.8311], ["In", "2n", 0.4115, 0.5, 0.7202], ["As", "2m", 0.0426, 0, 0.7618], ["As", "2m", 0.4226, 0, 0.2656], ["As", "2n", 0.224, 0.5, 0.0366], ["As", "2n", 0.2747, 0.5, 0.5293]], "relaxed_in": "r²SCAN+rVV10", "starting_structure": "a guess, made by putting other elements into another crystal's structure, and relaxing or resizing it with learned potentials"}, "ground_state": {"method": "r²SCAN+rVV10", "program": "dft", "energy_above_hull_meV_per_atom": 13, "magnetic_order": "none"}, "notes_on_the_results": {"notes": ["Every transition is moved up by 0.21 eV, which makes the least direct gap 0.88 eV, as in HSE06. That is also its band gap.", "The transition across r²SCAN+rVV10's least direct gap, at the zone-boundary point k = (0.5, 0, −0.5), is allowed: its Kane energy 2|p|²/m is 1.59 eV, as a mean over polarisations.", "Some polarisation reaches 1 per μm at 0.93 eV, and at 1.62 eV all of them do, a spread of 0.70 eV. The first polarisation lies at 10° from a and the last along b, 90° apart.", "Up to 8 eV, the mean ε₂, smoothed by 0.1 eV, has a peak of 19 at 4.0 eV.", "Light of 589 nm lies above the direct gap, so the index there is the real part of a complex one, which we haven't tested and which can change fast with the wavelength. The mean index rises by 0.1937 from 656 to 486 nm, for an Abbe number of 16.3, which doesn't count, since the crystal absorbs at or near those wavelengths.", "Sunlight (AM1.5G) offers 52.1 mA/cm² above the band gap of 0.88 eV, of which a film 500 nm thick on a mirror, with no reflection at its front, absorbs 43.9. With only the radiative loss of a perfect absorber with that gap, a film's efficiency would be 24.0%.", "The onsets share the error of HSE06's gap. In our tests on 27 semiconductors to which it gave under 1 eV, HSE06 missed the measured gap by 0.2 eV on average.", "The remaining notes are on the crystal's structure and ground state.", "The crystal lies 13 meV per atom above another structure of this formula, one from the Materials Project in space group P6_3/mmc.", "At its size, the gap in r²SCAN+rVV10 is typically 20 to 40% too narrow, by our tests, and can be under half the real one."]}, "run_times": {"this_property": ["HSE06 single point with band energies (20 atoms, 30 k-points, bands at 5 k-points): 62 s on 32 vCPUs (Intel Xeon).", "r²SCAN+rVV10 single point with independent-particle optics (20 atoms, 30 k-points, 251 bands, k·p interpolation between the k-points): 4.3 min on 4 vCPUs (Intel Xeon).", "r²SCAN+rVV10 single point with independent-particle optics (20 atoms, 30 k-points, 1 k-point for the optics, 51 empty bands): 26 s on 16 vCPUs (AMD EPYC).", "Together these used 57 vCPU-minutes."]}}